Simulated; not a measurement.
{"formula": "Ba5Ti2N6", "space_group": "P-1", "property": "lattice thermal conductivity", "of": {"temperature_K": 600}, "method": {"name": "the phonons' Boltzmann equation with three-phonon, four-phonon and isotope scattering, and wave-like tunnelling between branches, on forces from r²SCAN", "program": "The DFT code, phono3py 4.13 and FourPhonon 1.3, with our own scripts for the force constants", "known_error": "In our test of r²SCAN near 300 K on 7 crystals with such strongly damped phonons, it was typically a factor of 1.4 from the measured value, and mostly too low."}, "notes": ["The crystal is taken as perfectly ordered, and any mixing of its elements on one kind of site, as in a solid solution, would usually lower the conductivity, and greatly if their masses differ widely.", "The conductivity is a mean over directions, for the perfect lattice as it is at 0 K, whether or not that survives to this temperature.", "The force constants were fitted to the forces in 142 randomly displaced supercells, with Born charges found by perturbation theory with r²SCAN.", "The strongest bonds set the cubic forces' share, which says little of a loosely held atom.", "The carriers' medians are weighted by the heat that each mode carries, and that of the free path needn't be the product of the other two. These medians follow whichever modes still carry the heat, so more scattering can raise them.", "Branches are counted from the lowest at each wavevector.", "The phonons' mesh has 225 wavevectors, and a listed mode's share of the heat is that of all its equivalent wavevectors together. The modes nearest Γ also stand for the longer waves that the mesh misses, so their shares, and those of the lowest frequencies, depend on the mesh. The four-phonon rates are sampled at random, so the lifetime and share of a mode that is scattered mostly that way can be far off.", "Tunnelling between branches is in the conductivity, and is left out of the shares of the heat and of the medians.", "An element's sites are numbered in the order in which the structure lists them.", "Wavevectors q are in the reciprocal axes of the conventional cell.", "The remaining notes are on the crystal's structure and ground state.", "The gap in r²SCAN is typically 20 to 30% too narrow, by our tests."], "caution": "Some of these results are doubtful; see the notes after them.", "values": {"conductivity_W_per_m_K": 0.87, "conductivity_by_axis_W_per_m_K": {"a": 0.77, "b": 0.93, "c": 0.97}, "principal_conductivities_W_per_m_K": [0.75, 0.86, 1.0], "isotopically_pure_conductivity_W_per_m_K": 0.87, "conductivity_in_100_nm_grains_W_per_m_K": 0.82, "conductivity_by_axis_within_one_100_nm_grain_W_per_m_K": {"a": 0.73, "b": 0.89, "c": 0.91}, "frequency_below_which_heat_is_carried_in_100_nm_grains_cm-1": {"50%": 42, "90%": 397}, "percent_of_heat_by_the_lowest_three_branches_in_100_nm_grains": 55, "lattice_thermal_diffusivity_mm2_per_s": 0.45, "isochoric_heat_capacity_MJ_per_m3_K": 1.96, "heat_carriers": {"median_free_path_nm": 5.8, "median_speed_km_per_s": 2.0, "median_lifetime_ps": 2.6, "percent_of_heat_capacity_that_carries_half_the_heat": 0.54}, "frequency_below_which_heat_is_carried_cm-1": {"50%": 39, "90%": 381}, "percent_of_heat_by_frequency_cm-1": {"0 to 100": 75, "100 to 200": 6, "200 to 300": 5, "300 to 400": 5, "400 to 500": 3, "500 to 600": 1, "over 600": 4}, "percent_of_heat_by_branch": {"1": 20, "2": 27, "3": 13, "4": 3, "5": 2, "6": 2, "7 to 78": 34}, "modes_that_carry_the_most_heat": [{"branch": 3, "at": "q = (0, 1/5, −1/5)", "equivalent_wavevectors": 2, "frequency_cm-1": 42, "speed_km_per_s": 4.3, "lifetime_ps": 6.3, "percent_of_heat": 4.0}, {"branch": 2, "at": "q = (1/9, 0, 0)", "equivalent_wavevectors": 2, "frequency_cm-1": 16, "speed_km_per_s": 2.4, "lifetime_ps": 21, "percent_of_heat": 3.3}, {"branch": 3, "at": "q = (0, 0, 1/5)", "equivalent_wavevectors": 2, "frequency_cm-1": 31, "speed_km_per_s": 3.9, "lifetime_ps": 6.2, "percent_of_heat": 3.1}, {"branch": 2, "at": "q = (0, 0, 1/5)", "equivalent_wavevectors": 2, "frequency_cm-1": 20, "speed_km_per_s": 2.7, "lifetime_ps": 13, "percent_of_heat": 3.0}, {"branch": 2, "at": "q = (0, 1/5, −1/5)", "equivalent_wavevectors": 2, "frequency_cm-1": 21, "speed_km_per_s": 2.3, "lifetime_ps": 14, "percent_of_heat": 2.6}, {"branch": 2, "at": "q = (0, 1/5, 0)", "equivalent_wavevectors": 2, "frequency_cm-1": 21, "speed_km_per_s": 2.5, "lifetime_ps": 12, "percent_of_heat": 2.5}, {"branch": 2, "at": "q = (1/9, 0, −1/5)", "equivalent_wavevectors": 2, "frequency_cm-1": 20, "speed_km_per_s": 2.5, "lifetime_ps": 12, "percent_of_heat": 2.4}, {"branch": 1, "at": "q = (1/9, 0, 0)", "equivalent_wavevectors": 2, "frequency_cm-1": 14, "speed_km_per_s": 2.5, "lifetime_ps": 14, "percent_of_heat": 2.3}], "heat_capacity_weighted_anharmonic_linewidth_percent_of_frequency": 8.0, "cubic_forces_at_classical_thermal_displacements_percent_of_harmonic": 21, "four_phonon_percent_of_heat_carrying_phonons_scattering": 24, "tunnelling_percent_of_conductivity": 54}, "structure": {"cell": {"a": 6.546, "b": 9.455, "c": 9.835, "alpha": 106.36, "beta": 101.71, "gamma": 108.93}, "sites": [["Ba", "2i", 0.0369, 0.224, 0.047], ["Ba", "2i", 0.1588, 0.3626, 0.446], ["Ba", "2i", 0.1934, 0.4834, 0.8593], ["Ba", "2i", 0.2071, 0.9464, 0.3973], ["Ba", "2i", 0.4248, 0.0906, 0.8753], ["Ti", "2i", 0.4452, 0.6529, 0.3081], ["Ti", "2i", 0.469, 0.7426, 0.7081], ["N", "2i", 0.2331, 0.7453, 0.795], ["N", "2i", 0.2432, 0.6623, 0.1491], ["N", "2i", 0.2548, 0.1986, 0.6659], ["N", "2i", 0.2632, 0.0665, 0.1767], ["N", "2i", 0.3746, 0.7175, 0.4964], ["N", "2i", 0.4557, 0.4369, 0.2734]], "relaxed_in": "r²SCAN", "starting_structure": "a calculated one from the Materials Project"}, "ground_state": {"method": "r²SCAN", "program": "dft", "energy_above_hull_meV_per_atom": 0, "magnetic_order": "none"}, "notes_on_the_results": {"notes": ["The direction of the lowest principal value lies 9° from the normal to b and c.", "The conductivity would be 20% higher without four-phonon scattering, and unchanged in the relaxation-time approximation.", "Our own correction for the longest sound waves, which phono3py's mesh samples poorly, gives 8% of the conductivity.", "The grains' walls are taken to scatter every phonon. The conductivity in grains includes 0.47 W/(m K) of tunnelling, which was calculated again with the walls' scattering added to the modes' widths. The values by axis within one grain include tunnelling.", "Tunnelling isn't calculated again for the mean values without four-phonon scattering and with one isotope of each element, but is held at 0.47 W/(m K).", "By the fitted force constants, the lowest optical mode at Γ is 52 cm⁻¹, with 86% of its kinetic energy on Ba (49% on Ba3 and 16% on Ba5); and the lowest mode of the waves that double the cell, at q = (0, 1/2, 0), is 31 cm⁻¹, with 80% of its kinetic energy on Ba (25% on Ba1 and 15% on Ba2) and 16% on N. Under 40 cm⁻¹ the fit can be off by tens of cm⁻¹, and can hide a weak instability. A mode can be low because its atoms are heavy, so these shares needn't show which atom is held most loosely.", "At 600 K its phonons are strongly damped. Heat then also shifts their frequencies, which is left out, and can change the value by a third or more.", "A separate calculation of its harmonic spectrum, by frozen waves, found no imaginary mode at its own wavevectors."]}, "run_times": {"this_property": ["Drawing of randomly displaced supercells: 5 s on 4 vCPUs (AMD EPYC).", "r²SCAN single point, 73 runs: from 23 s (78 atoms, 4 k-points) to 8.9 min (130 atoms, 4 k-points) on 4 vCPUs, summing to 2.3 h.", "r²SCAN single point, 67 runs: from 11 s (78 atoms, 4 k-points) to 2.4 min (78 atoms, 18 k-points) on 16 vCPUs, summing to 32 min.", "r²SCAN single point, 6 runs: from 3 s (104 atoms, 4 k-points) to 5 s (130 atoms, 9 k-points) on one H100 GPU, summing to 22 s.", "r²SCAN DFPT permittivity and Born charges with their ground state (26 atoms, 36 k-points, further k-points of its own for the field's response): 6 s on one H100 GPU.", "phono3py and FourPhonon, phonon Boltzmann transport with three-phonon scattering and randomly sampled four-phonon processes, after a fit of force constants to given forces (26 atoms, 225 three-phonon q-points): 34 min on 16 vCPUs (AMD EPYC).", "Together these used 27 vCPU-hours and 27 s of an H100."]}}